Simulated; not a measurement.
{"series": "Capture at the levels of v_N in wurtzite AlN", "what_changes": "the charge", "about": "These values are gathered from the members' own records, and the series may have further members that aren't given here. A pair of members is compared in the methods that have both. The methods disagree on it if two put it in opposite orders, each by more than any stated margin, and it's otherwise too close to tell if one is within that margin. Signs are counted likewise. A percentage is null where the mean size is within the margin. Agreement between methods doesn't show that they're right.", "quantities": [{"quantity": "the level above the valence band, in eV", "methods_and_checks": ["DFT, in supercells of 120 to 224 sites, with the screened hybrid HSE06, r²SCAN with 1/ε∞ of exact exchange (DD-r²SCAN), the middle-range hybrid HISS and plain r²SCAN. Each has its own band edges and its own curves, along the line between the two charges' minima. A small v is a vacancy. HSE06's levels passed their lab check, missing 55 measured ones, mostly in Si, Ge and GaN, by 0.13 eV on average (10% of the gap), while HISS's and r²SCAN's failed it. HSE06's differences within a host missed by 0.14 eV, nearly their own mean size, its only three in oxides were about 0.4 eV too shallow, and no gate oxide or silicon nitride was checked."], "members": [{"member": "(+3/+2)", "HSE06": 0.83, "DD-r²SCAN": 1.29, "HISS": 1.33}, {"member": "(+2/+1)", "HSE06": 0.94, "DD-r²SCAN": 1.54, "HISS": 1.49, "r²SCAN": 0.43}, {"member": "(+1/0)", "note": "Its own record has further notes.", "HSE06": 4.24, "DD-r²SCAN": 4.74, "HISS": 4.83, "r²SCAN": 3.61}, {"member": "(0/-1)", "note": "Its own record has further notes.", "HSE06": 4.76, "DD-r²SCAN": 5.46, "HISS": 5.41, "r²SCAN": 4.29}, {"member": "(-1/-2)", "note": "Its own record has further notes.", "HSE06": 5.38, "DD-r²SCAN": 5.77, "HISS": 5.97, "r²SCAN": 4.64}]}, {"quantity": "the mean of the two charges' relaxation energies, in eV", "methods_and_checks": ["DFT, in supercells of 120 to 224 sites, with the screened hybrid HSE06, r²SCAN with 1/ε∞ of exact exchange (DD-r²SCAN), the middle-range hybrid HISS and plain r²SCAN. Each has its own band edges and its own curves, along the line between the two charges' minima. A small v is a vacancy. These missed their lab check: 20 in HSE06, mostly in GaN, were too large by 0.17 eV on average (53% of their mean), as an offset and not a factor, though changes within a host were good to 28%."], "members": [{"member": "(+3/+2)", "HSE06": 1.17, "DD-r²SCAN": 1.22, "HISS": 1.27, "r²SCAN": 1.1}, {"member": "(+2/+1)", "HSE06": 1.15, "DD-r²SCAN": 1.2, "HISS": 1.25, "r²SCAN": 1.08}, {"member": "(+1/0)", "note": "Its own record has further notes.", "HSE06": 0.93, "DD-r²SCAN": 0.99, "HISS": 1.02, "r²SCAN": 0.93}, {"member": "(0/-1)", "note": "Its own record has further notes.", "HSE06": 0.83, "DD-r²SCAN": 0.87, "HISS": 0.89, "r²SCAN": 0.82}, {"member": "(-1/-2)", "note": "Its own record has further notes.", "HSE06": 0.94, "DD-r²SCAN": 1.08, "HISS": 1.05}]}, {"quantity": "the classical barrier to capturing an electron, in eV, where the level is in the gap and the curves give one under 2.5", "methods_and_checks": ["DFT, in supercells of 120 to 224 sites, with the screened hybrid HSE06, r²SCAN with 1/ε∞ of exact exchange (DD-r²SCAN), the middle-range hybrid HISS and plain r²SCAN. Each has its own band edges and its own curves, along the line between the two charges' minima. A small v is a vacancy. These missed their lab check: half of 16 in HSE06 were 0.12 to 2.3 eV where the measured activation energy is under 0.09, so a high one doesn't show that the real capture is slow."], "members": [{"member": "(+3/+2)", "note": "HSE06's is over 2.5."}, {"member": "(+2/+1)", "note": "HSE06's is over 2.5."}, {"member": "(+1/0)", "note": "Its own record has further notes. HSE06's, DD-r²SCAN's, HISS's and r²SCAN's rest on an extended curve.", "HSE06": 0.05, "r²SCAN": 0.05}, {"member": "(0/-1)", "note": "Its own record has further notes.", "HSE06": 0.0, "DD-r²SCAN": 0.03, "HISS": 0.03, "r²SCAN": 0.01}, {"member": "(-1/-2)", "note": "Its own record has further notes. DD-r²SCAN's, HISS's and r²SCAN's rest on an extended curve.", "DD-r²SCAN": 0.05, "HISS": 0.06}]}, {"quantity": "the classical barrier to capturing a hole, in eV, where the level is in the gap and the curves give one under 2.5", "methods_and_checks": ["DFT, in supercells of 120 to 224 sites, with the screened hybrid HSE06, r²SCAN with 1/ε∞ of exact exchange (DD-r²SCAN), the middle-range hybrid HISS and plain r²SCAN. Each has its own band edges and its own curves, along the line between the two charges' minima. A small v is a vacancy. These missed their lab check: half of 16 in HSE06 were 0.12 to 2.3 eV where the measured activation energy is under 0.09, so a high one doesn't show that the real capture is slow."], "members": [{"member": "(+3/+2)", "HSE06": 0.02, "DD-r²SCAN": 0.0, "HISS": 0.0}, {"member": "(+2/+1)", "HSE06": 0.0, "DD-r²SCAN": 0.05, "HISS": 0.02, "r²SCAN": 0.09}, {"member": "(+1/0)", "note": "Its own record has further notes. HSE06's is over 2.5."}, {"member": "(0/-1)", "note": "Its own record has further notes. HSE06's is over 2.5."}, {"member": "(-1/-2)", "note": "Its own record has further notes. HSE06's is over 2.5."}]}]}